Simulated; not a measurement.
{"formula": "Ag3RuO4", "space_group": "P4_122", "property": "band gap", "method": {"name": "HSE06, without phonons or spin–orbit coupling", "program": "dft", "known_error": "In our one test on a magnet of a 4d or 5d metal HSE06's gap was about 2 eV wider than the measured one, and in 44 magnetic insulators of 3d metals it missed by 0.7 eV on average."}, "notes": ["Whether the gap is direct is judged in the zone of the magnetic cell, which is twice as large as the crystal's primitive cell and folds its bands.", "The remaining notes are on the crystal's structure and ground state.", "r²SCAN can choose the wrong magnetic order, or give one to a crystal that really has none."], "caution": "The crystal's structure or ground state is in some doubt; see the notes after the results.", "structure": {"cell": {"a": 7.138, "c": 8.384}, "sites": [["Ag", "4a", 0, 0.1888, 0], ["Ag", "4a", 0, 0.743, 0], ["Ag", "4b", 0.5, 0.7996, 0], ["Ru", "4b", 0.5, 0.2844, 0], ["O", "8d", 0.0967, 0.3077, 0.7369], ["O", "8d", 0.3063, 0.486, 0.9829]], "relaxed_in": "r²SCAN", "starting_structure": "a measured one from the Crystallography Open Database"}, "values": {"band_gap_eV": 1.56, "gap_type": "indirect, but nearly direct", "least_direct_gap_eV": 1.58}, "ground_state": {"method": "r²SCAN", "program": "dft", "energy_above_hull_meV_per_atom": 16, "band_gap_eV": 0.64, "magnetic_order": "antiferromagnetic"}, "notes_on_the_results": {"notes": ["The remaining notes are on the crystal's structure and ground state.", "The ground state leaves out spin–orbit coupling, which is strong on Ru, and can change or remove the moments, and with them the order and any gap."]}, "run_times": {"this_property": ["HSE06 single point with band energies (64 atoms, 4 k-points, bands at 1 k-point, spin-polarised): 2.0 min on 32 vCPUs (AMD EPYC)."]}}